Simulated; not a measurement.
{"series": "Oxygen vacancies in amorphous Ga–Zn oxide (Ga:Zn = 1:5)", "what_changes": "the site, named by the metals about the O that was taken out", "about": "These values are gathered from the members' own records, and the series may have further members that aren't given here. A pair of members is compared in the methods that have both. The methods disagree on it if two put it in opposite orders, each by more than any stated margin, and it's otherwise too close to tell if one is within that margin. Signs are counted likewise. A percentage is null where the mean size is within the margin. Agreement between methods doesn't show that they're right.", "quantities": [{"quantity": "the level (+2/0) from the conduction edge, in eV"}, {"quantity": "the level (+2/0) from the conduction edge once each charge has made the most downhill of its lowest few hops, if any, in eV"}, {"quantity": "the level (+2/0) from the conduction edge with both charges at the chosen site, before any settling elsewhere, in eV"}, {"quantity": "the formation energy at charge +2, in eV", "methods_and_checks": ["Plane-wave PAW DFT, in periodic amorphous cells of about 72 metal atoms that a learned potential quenched and r²SCAN relaxed. r²SCAN found the structures, and the hybrids are single points there. DD-PBE0 has 1/ε∞ of exact exchange, and HISS is a double range-separated hybrid. \"HSE06, relaxed\" is no single point, but has each structure converged again in HSE06. At each charge DFT relaxed starting structures about the site, and for a full shell that stayed there a learned potential proposed more. The lowest form at the site was taken, which needn't be the lowest in the cell. Where hops were searched, it then settled, step by step, into any lower minimum that it reaches with its electrons kept, either over less than 0.2 eV or, if that minimum is no hop away, by a way no higher than its lowest hop. Values are for the settled form unless they say otherwise. A vacancy lies at that O site of the perfect film which is left over when all O are matched to those by the least movement, so it can move while trapped electrons stay on some of the same metals. An ionised one often settles at another site, and its main level then includes that move. Annealing, which wasn't done, would let an ionised one find lower sites and the glass close up further about it, and so raise its levels. A formation energy has the Fermi level at the conduction edge, counts O from ½O₂ and H from ½H₂ at rest, and has Kumagai and Oba's correction for a charge's images. A level (q/q′) is the Fermi level at which those charges tie. Levels are counted from the same method's conduction edge in the perfect cell, with its atoms at rest, so a negative one is in the gap and a positive one in the band. A site that has no such form, as one that traps nothing, has no value. From each method's conduction edge, 29 levels lay on average 0.57 eV higher in r²SCAN than in the RPA with G₀W₀'s edge, and 0.40 higher in HSE06 (19 and 14% of G₀W₀'s gap). DD-PBE0's and HISS's differed from the RPA's by 2 and 5% of it (root mean squares), though their gaps are 17% wider. In a larger sample r²SCAN's offset from the RPA was about 60% greater in Ga₂O₃ than in In-rich films, and HSE06's 35% (from seven and eight levels), so both probably understate a fall in levels with Ga. Shallow forms may ionise in a larger cell, and are commonest in films with little Ga. We found no measured thermodynamic level or formation energy of this defect in an amorphous film, so those and their trends with composition are unchecked. In crystalline ZnO, each method makes the vacancy deep, with no stable +1 charge, as is observed. Its filled level's depth there was 32% (1.0 eV) less than its absorption peak's energy in HSE06, which misses our bar of 0.8 eV, and 9 to 11% less in DD-PBE0 and HISS. With no bar set, 53 neutral vacancies' filled levels in amorphous InGaZnO₄ were compared with the mean optical depths of states in two sorts of transistor, which were put down to vacancies only by comparison with DFT. On average HSE06's were 17 and 31% too shallow, DD-PBE0's 36 and 13% too deep, and HISS's within 15%. HSE06's gap of amorphous InGaZnO₄ is 21% under measured ones, and DD-PBE0's and HISS's are 8 to 9% over."], "members": [{"member": "cell 1, site 107 (Zn4)", "r²SCAN": 4.17, "HSE06": 4.6, "DD-PBE0": 5.59, "HISS": 5.71, "HSE06, relaxed": 4.62}, {"member": "cell 1, site 130 (GaZn3)", "r²SCAN": 3.55, "HSE06": 3.9, "DD-PBE0": 4.83, "HISS": 4.75, "HSE06, relaxed": 3.91}, {"member": "cell 1, site 76 (Zn4)", "HSE06": 3.68, "DD-PBE0": 4.58, "HISS": 4.42, "HSE06, relaxed": 3.69}, {"member": "cell 1, site 86 (Ga2Zn)", "note": "Its own metals are GaZn3.", "r²SCAN": 3.41, "HSE06": 3.83, "DD-PBE0": 4.82, "HISS": 4.95, "HSE06, relaxed": 3.85}, {"member": "cell 2, site 108 (Zn4)", "r²SCAN": 3.23, "HSE06": 3.67, "DD-PBE0": 4.6, "HISS": 4.61, "HSE06, relaxed": 3.69}, {"member": "cell 2, site 142 (Zn4)", "note": "Its own metals are GaZn2."}, {"member": "cell 2, site 72 (GaZn2)", "r²SCAN": 4.9, "HSE06": 5.35, "DD-PBE0": 6.3, "HISS": 6.29, "HSE06, relaxed": 5.35}, {"member": "cell 2, site 83 (GaZn2)", "r²SCAN": 3.96, "HSE06": 4.37, "DD-PBE0": 5.33, "HISS": 5.45, "HSE06, relaxed": 4.38}, {"member": "cell 3, site 119 (GaZn2)", "r²SCAN": 4.07, "HSE06": 4.5, "DD-PBE0": 5.48, "HISS": 5.49, "HSE06, relaxed": 4.48}, {"member": "cell 3, site 146 (GaZn3)", "r²SCAN": 3.43, "HSE06": 3.82, "DD-PBE0": 4.79, "HISS": 4.89, "HSE06, relaxed": 3.84}, {"member": "cell 3, site 84 (Ga2Zn)", "r²SCAN": 3.82, "HSE06": 4.17, "DD-PBE0": 5.14, "HISS": 5.16, "HSE06, relaxed": 4.18}, {"member": "cell 3, site 90 (Zn4)", "note": "Its own metals are GaZn3.", "r²SCAN": 2.93, "HSE06": 3.29, "DD-PBE0": 4.29, "HISS": 4.3, "HSE06, relaxed": 3.31}, {"member": "cell 4, site 130 (GaZn3)", "r²SCAN": 4.73, "HSE06": 5.21, "DD-PBE0": 6.19, "HISS": 6.36, "HSE06, relaxed": 5.28}, {"member": "cell 4, site 141 (GaZn2)", "r²SCAN": 3.08, "HSE06": 3.41, "DD-PBE0": 4.38, "HISS": 4.46, "HSE06, relaxed": 3.47}, {"member": "cell 4, site 143 (Zn4)", "r²SCAN": 4.96, "HSE06": 5.56, "DD-PBE0": 6.54, "HISS": 6.68, "HSE06, relaxed": 5.62}, {"member": "cell 4, site 96 (Ga2Zn)", "r²SCAN": 4.71, "HSE06": 5.17, "DD-PBE0": 6.16, "HISS": 6.27, "HSE06, relaxed": 5.26}, {"member": "cell 5, site 116 (GaZn3)", "r²SCAN": 3.67, "HSE06": 4.07, "DD-PBE0": 5.02, "HISS": 5.03, "HSE06, relaxed": 4.09}, {"member": "cell 5, site 117 (Zn4)", "r²SCAN": 3.59, "HSE06": 3.99, "DD-PBE0": 5.0, "HISS": 5.22, "HSE06, relaxed": 3.98}, {"member": "cell 5, site 128 (Zn4)", "r²SCAN": 3.25, "HSE06": 3.66, "DD-PBE0": 4.63, "HISS": 4.77, "HSE06, relaxed": 3.67}, {"member": "cell 5, site 81 (GaZn2)", "r²SCAN": 3.97, "HSE06": 4.42, "DD-PBE0": 5.39, "HISS": 5.49, "HSE06, relaxed": 4.43}, {"member": "cell 6, site 100 (GaZn3)", "note": "Its own metals are GaZn2.", "r²SCAN": 3.41, "HSE06": 3.79, "DD-PBE0": 4.72, "HISS": 4.81}, {"member": "cell 6, site 113 (GaZn3)", "note": "Its own metals are Zn4.", "r²SCAN": 2.46, "HSE06": 2.81, "HISS": 3.82, "HSE06, relaxed": 2.83}, {"member": "cell 6, site 72 (Ga2Zn)", "note": "Its own metals are GaZn3.", "r²SCAN": 3.22, "HSE06": 3.53, "DD-PBE0": 4.46, "HISS": 4.42, "HSE06, relaxed": 3.55}, {"member": "cell 6, site 91 (GaZn2)", "r²SCAN": 3.04, "HSE06": 3.42, "DD-PBE0": 4.35, "HISS": 4.37, "HSE06, relaxed": 3.44}, {"member": "cell 7, site 113 (Zn5)", "note": "Its defect led to a lower form of the cell.", "r²SCAN": 3.43, "DD-PBE0": 4.72, "HISS": 4.66, "HSE06, relaxed": 3.84}, {"member": "cell 7, site 124 (Zn4)", "r²SCAN": 3.05, "HSE06": 3.38, "DD-PBE0": 4.32, "HISS": 4.33, "HSE06, relaxed": 3.42}, {"member": "cell 7, site 131 (GaZn3)", "note": "Its own metals are Ga2Zn.", "r²SCAN": 3.95, "HSE06": 4.23, "DD-PBE0": 5.13, "HISS": 5.05, "HSE06, relaxed": 4.23}, {"member": "cell 7, site 147 (Zn4)", "r²SCAN": 4.27, "HSE06": 4.63, "DD-PBE0": 5.57, "HISS": 5.63, "HSE06, relaxed": 4.66}]}, {"quantity": "the formation energy at charge 0, in eV", "methods_and_checks": ["Plane-wave PAW DFT, in periodic amorphous cells of about 72 metal atoms that a learned potential quenched and r²SCAN relaxed. r²SCAN found the structures, and the hybrids are single points there. DD-PBE0 has 1/ε∞ of exact exchange, and HISS is a double range-separated hybrid. \"HSE06, relaxed\" is no single point, but has each structure converged again in HSE06. At each charge DFT relaxed starting structures about the site, and for a full shell that stayed there a learned potential proposed more. The lowest form at the site was taken, which needn't be the lowest in the cell. Where hops were searched, it then settled, step by step, into any lower minimum that it reaches with its electrons kept, either over less than 0.2 eV or, if that minimum is no hop away, by a way no higher than its lowest hop. Values are for the settled form unless they say otherwise. A vacancy lies at that O site of the perfect film which is left over when all O are matched to those by the least movement, so it can move while trapped electrons stay on some of the same metals. An ionised one often settles at another site, and its main level then includes that move. Annealing, which wasn't done, would let an ionised one find lower sites and the glass close up further about it, and so raise its levels. A formation energy has the Fermi level at the conduction edge, counts O from ½O₂ and H from ½H₂ at rest, and has Kumagai and Oba's correction for a charge's images. A level (q/q′) is the Fermi level at which those charges tie. Levels are counted from the same method's conduction edge in the perfect cell, with its atoms at rest, so a negative one is in the gap and a positive one in the band. A site that has no such form, as one that traps nothing, has no value. From each method's conduction edge, 29 levels lay on average 0.57 eV higher in r²SCAN than in the RPA with G₀W₀'s edge, and 0.40 higher in HSE06 (19 and 14% of G₀W₀'s gap). DD-PBE0's and HISS's differed from the RPA's by 2 and 5% of it (root mean squares), though their gaps are 17% wider. In a larger sample r²SCAN's offset from the RPA was about 60% greater in Ga₂O₃ than in In-rich films, and HSE06's 35% (from seven and eight levels), so both probably understate a fall in levels with Ga. Shallow forms may ionise in a larger cell, and are commonest in films with little Ga. We found no measured thermodynamic level or formation energy of this defect in an amorphous film, so those and their trends with composition are unchecked. In crystalline ZnO, each method makes the vacancy deep, with no stable +1 charge, as is observed. Its filled level's depth there was 32% (1.0 eV) less than its absorption peak's energy in HSE06, which misses our bar of 0.8 eV, and 9 to 11% less in DD-PBE0 and HISS. With no bar set, 53 neutral vacancies' filled levels in amorphous InGaZnO₄ were compared with the mean optical depths of states in two sorts of transistor, which were put down to vacancies only by comparison with DFT. On average HSE06's were 17 and 31% too shallow, DD-PBE0's 36 and 13% too deep, and HISS's within 15%. HSE06's gap of amorphous InGaZnO₄ is 21% under measured ones, and DD-PBE0's and HISS's are 8 to 9% over."], "members": [{"member": "cell 1, site 107 (Zn4)", "r²SCAN": 3.73, "HSE06": 3.61, "DD-PBE0": 3.72, "HISS": 4.1, "HSE06, relaxed": 3.6}, {"member": "cell 1, site 130 (GaZn3)", "r²SCAN": 3.25, "HSE06": 3.11, "DD-PBE0": 3.19, "HISS": 3.47, "HSE06, relaxed": 3.1}, {"member": "cell 1, site 76 (Zn4)", "r²SCAN": 3.02, "DD-PBE0": 2.95, "HISS": 3.24, "HSE06, relaxed": 2.88}, {"member": "cell 1, site 86 (Ga2Zn)", "r²SCAN": 3.72, "HSE06": 3.56, "DD-PBE0": 3.65, "HISS": 3.99, "HSE06, relaxed": 3.56}, {"member": "cell 2, site 108 (Zn4)", "r²SCAN": 3.29, "HSE06": 3.16, "DD-PBE0": 3.24, "HISS": 3.59, "HSE06, relaxed": 3.15}, {"member": "cell 2, site 142 (Zn4)", "r²SCAN": 3.82, "HSE06": 3.7, "DD-PBE0": 3.81, "HISS": 4.2, "HSE06, relaxed": 3.69}, {"member": "cell 2, site 72 (GaZn2)", "r²SCAN": 3.78, "HSE06": 3.64, "DD-PBE0": 3.73, "HISS": 4.08, "HSE06, relaxed": 3.63}, {"member": "cell 2, site 83 (GaZn2)", "r²SCAN": 3.71, "HSE06": 3.59, "DD-PBE0": 3.68, "HISS": 4.03, "HSE06, relaxed": 3.58}, {"member": "cell 3, site 119 (GaZn2)", "r²SCAN": 3.68, "HSE06": 3.56, "DD-PBE0": 3.66, "HISS": 4.01, "HSE06, relaxed": 3.56}, {"member": "cell 3, site 146 (GaZn3)", "r²SCAN": 3.54, "HSE06": 3.42, "DD-PBE0": 3.51, "HISS": 3.91, "HSE06, relaxed": 3.41}, {"member": "cell 3, site 84 (Ga2Zn)", "r²SCAN": 4.05, "HSE06": 3.88, "DD-PBE0": 3.98, "HISS": 4.35, "HSE06, relaxed": 3.88}, {"member": "cell 3, site 90 (Zn4)", "HSE06": 3.21, "DD-PBE0": 3.29, "HISS": 3.58, "HSE06, relaxed": 3.2}, {"member": "cell 4, site 130 (GaZn3)", "r²SCAN": 3.65, "HSE06": 3.51, "DD-PBE0": 3.6, "HISS": 3.95, "HSE06, relaxed": 3.53}, {"member": "cell 4, site 141 (GaZn2)", "r²SCAN": 3.51, "DD-PBE0": 3.45, "HISS": 3.82, "HSE06, relaxed": 3.37}, {"member": "cell 4, site 143 (Zn4)", "HSE06": 3.21, "DD-PBE0": 3.28, "HISS": 3.57, "HSE06, relaxed": 3.23}, {"member": "cell 4, site 96 (Ga2Zn)", "r²SCAN": 4.01, "HSE06": 3.85, "DD-PBE0": 3.93, "HISS": 4.25, "HSE06, relaxed": 3.88}, {"member": "cell 5, site 116 (GaZn3)", "r²SCAN": 4.04, "HSE06": 3.98, "DD-PBE0": 4.09, "HISS": 4.48, "HSE06, relaxed": 3.97}, {"member": "cell 5, site 117 (Zn4)", "HSE06": 3.65, "DD-PBE0": 3.75, "HISS": 4.13, "HSE06, relaxed": 3.63}, {"member": "cell 5, site 128 (Zn4)", "r²SCAN": 3.92, "HSE06": 3.78, "DD-PBE0": 3.89, "HISS": 4.33}, {"member": "cell 5, site 81 (GaZn2)", "r²SCAN": 3.6, "HSE06": 3.44, "DD-PBE0": 3.52, "HISS": 3.89, "HSE06, relaxed": 3.43}, {"member": "cell 6, site 100 (GaZn3)", "r²SCAN": 3.42, "HSE06": 3.25, "DD-PBE0": 3.34, "HISS": 3.71, "HSE06, relaxed": 3.24}, {"member": "cell 6, site 113 (GaZn3)", "r²SCAN": 3.45, "HSE06": 3.3, "DD-PBE0": 3.38, "HISS": 3.72, "HSE06, relaxed": 3.3}, {"member": "cell 6, site 72 (Ga2Zn)", "r²SCAN": 3.13, "HSE06": 2.96, "DD-PBE0": 3.01, "HISS": 3.23, "HSE06, relaxed": 2.96}, {"member": "cell 6, site 91 (GaZn2)", "r²SCAN": 2.86, "HSE06": 2.72, "DD-PBE0": 2.8, "HISS": 3.1, "HSE06, relaxed": 2.71}, {"member": "cell 7, site 113 (Zn5)", "note": "Its defect led to a lower form of the cell.", "r²SCAN": 3.67, "HSE06": 3.52, "DD-PBE0": 3.6, "HISS": 3.9, "HSE06, relaxed": 3.51}, {"member": "cell 7, site 124 (Zn4)", "r²SCAN": 3.58, "HSE06": 3.5, "DD-PBE0": 3.59, "HISS": 3.88, "HSE06, relaxed": 3.49}, {"member": "cell 7, site 131 (GaZn3)", "r²SCAN": 3.49, "HSE06": 3.32, "DD-PBE0": 3.37, "HISS": 3.59, "HSE06, relaxed": 3.32}, {"member": "cell 7, site 147 (Zn4)", "r²SCAN": 3.57, "HSE06": 3.42, "DD-PBE0": 3.47, "HISS": 3.66, "HSE06, relaxed": 3.42}]}, {"quantity": "the barrier of the lowest hop found at charge +2 (the vacancy moves), in eV", "methods_and_checks": ["Plane-wave PAW DFT, in periodic amorphous cells of about 72 metal atoms that a learned potential quenched and r²SCAN relaxed. r²SCAN found the structures, and the hybrids are single points there. DD-PBE0 has 1/ε∞ of exact exchange, and HISS is a double range-separated hybrid. \"HSE06, relaxed\" is no single point, but has each structure converged again in HSE06. At each charge DFT relaxed starting structures about the site, and for a full shell that stayed there a learned potential proposed more. The lowest form at the site was taken, which needn't be the lowest in the cell. Where hops were searched, it then settled, step by step, into any lower minimum that it reaches with its electrons kept, either over less than 0.2 eV or, if that minimum is no hop away, by a way no higher than its lowest hop. Values are for the settled form unless they say otherwise. A vacancy lies at that O site of the perfect film which is left over when all O are matched to those by the least movement, so it can move while trapped electrons stay on some of the same metals. An ionised one often settles at another site, and its main level then includes that move. Annealing, which wasn't done, would let an ionised one find lower sites and the glass close up further about it, and so raise its levels. A hop moves an O or H by over 1.5 Å to another site, or changes what an H is bonded to. It keeps any trapped electrons at every minimum and saddle on its way, and in r²SCAN has a barrier back of at least 0.15 eV. Its barrier is r²SCAN's highest saddle over the start, with no zero-point energy or correction for images. Where it has several, those within 0.1 eV of that one were tested too, and some lower ones, as where its prefactor is large. Its rate adds the waiting time over any of them that lengthens the wait by a quarter or more in some method. An untested one may still be the slowest. A rate is along that one way, and counts no time in any minimum but the start. A hop's end may fall further. A single hop may be undone, so these aren't the activation energies of diffusion. A hop is a site's lowest of its sort in r²SCAN, even where the defect would sooner ionise. A site has no value where none of that sort was converged, and may have none where its search suggests a lower one, so those that have one needn't be typical. Nor has it one in a method in which the hop is shallow, with a filled level at its start or a counted saddle over the conduction edge or within 0.3 eV of it. Against the RPA at the same structures, 36 barriers of defects with H were on average 12% lower in r²SCAN, and 7 to 8% in HSE06 and DD-PBE0, while HISS's scattered by 12%. For 24 of bare vacancies, the root mean square difference was 5% in HSE06 and DD-PBE0, 10% in r²SCAN and 14% in HISS. Converged again in cells eight times as large, in r²SCAN at the lower cutoff, 61 barriers moved by 0.10 eV (root mean square; 12% of their mean), and most where the defect rearranges the film widely. Nine more had saddles whose filled level lay over r²SCAN's conduction edge or within 0.3 eV of it, and at least four of those ionised. Even with their electrons kept at the defect, the nine fell by 25% on average (17% in HSE06 at those structures), and two by over 75%. We found no measured barrier or rate that is known to be this defect's, so these values are unchecked. Models of films' anneals and transistors' drift that were built on like calculations have missed their tests against measurements."], "members": [{"member": "cell 1, site 107 (Zn4)", "r²SCAN": 0.27, "HSE06": 0.25, "DD-PBE0": 0.23, "HISS": 0.2, "HSE06, relaxed": 0.25}, {"member": "cell 1, site 130 (GaZn3)", "r²SCAN": 0.6, "DD-PBE0": 0.72, "HISS": 0.88}, {"member": "cell 1, site 76 (Zn4)", "r²SCAN": 0.7, "DD-PBE0": 0.88, "HISS": 1.09}, {"member": "cell 1, site 86 (Ga2Zn)", "note": "Its own metals are GaZn3.", "r²SCAN": 0.64, "HSE06": 0.65, "DD-PBE0": 0.66, "HISS": 0.65, "HSE06, relaxed": 0.64}, {"member": "cell 2, site 108 (Zn4)", "r²SCAN": 1.24, "DD-PBE0": 1.28, "HISS": 1.33}, {"member": "cell 2, site 72 (GaZn2)", "r²SCAN": 0.24, "HISS": 0.23}, {"member": "cell 2, site 83 (GaZn2)", "r²SCAN": 0.55, "HSE06": 0.56, "DD-PBE0": 0.58, "HISS": 0.6, "HSE06, relaxed": 0.56}, {"member": "cell 3, site 119 (GaZn2)", "r²SCAN": 0.66, "HSE06": 0.65, "HISS": 0.61, "HSE06, relaxed": 0.66}, {"member": "cell 3, site 146 (GaZn3)", "r²SCAN": 0.55, "HSE06": 0.55, "DD-PBE0": 0.54, "HISS": 0.47, "HSE06, relaxed": 0.56}, {"member": "cell 3, site 84 (Ga2Zn)", "r²SCAN": 1.24, "HSE06": 1.37, "DD-PBE0": 1.47, "HISS": 1.78, "HSE06, relaxed": 1.37}, {"member": "cell 3, site 90 (Zn4)", "note": "Its own metals are GaZn3.", "r²SCAN": 0.76, "HSE06": 0.76, "DD-PBE0": 0.73, "HISS": 0.72, "HSE06, relaxed": 0.76}, {"member": "cell 4, site 130 (GaZn3)", "r²SCAN": 0.41, "HSE06": 0.41, "HISS": 0.45}, {"member": "cell 4, site 141 (GaZn2)", "r²SCAN": 0.81, "HSE06": 0.86, "DD-PBE0": 0.86, "HSE06, relaxed": 0.86}, {"member": "cell 4, site 143 (Zn4)", "r²SCAN": 0.45, "DD-PBE0": 0.43}, {"member": "cell 4, site 96 (Ga2Zn)", "r²SCAN": 0.65, "HSE06": 0.66, "DD-PBE0": 0.66, "HISS": 0.64, "HSE06, relaxed": 0.66}, {"member": "cell 5, site 116 (GaZn3)", "r²SCAN": 1.02, "HSE06": 1.08, "DD-PBE0": 1.11, "HISS": 1.21, "HSE06, relaxed": 1.08}, {"member": "cell 5, site 117 (Zn4)", "r²SCAN": 1.68, "HSE06": 1.76, "DD-PBE0": 1.74, "HISS": 1.75, "HSE06, relaxed": 1.77}, {"member": "cell 5, site 128 (Zn4)", "r²SCAN": 0.69, "HSE06": 0.71, "DD-PBE0": 0.73, "HISS": 0.72, "HSE06, relaxed": 0.71}, {"member": "cell 5, site 81 (GaZn2)", "r²SCAN": 1.24, "HSE06": 1.32, "DD-PBE0": 1.37, "HISS": 1.47, "HSE06, relaxed": 1.32}, {"member": "cell 6, site 100 (GaZn3)", "note": "Its own metals are GaZn2.", "r²SCAN": 0.64, "HSE06": 0.71, "DD-PBE0": 0.76, "HSE06, relaxed": 0.71}, {"member": "cell 6, site 113 (GaZn3)", "note": "Its own metals are Zn4.", "r²SCAN": 0.96, "HSE06": 0.99, "DD-PBE0": 1.02, "HISS": 1.18, "HSE06, relaxed": 0.99}, {"member": "cell 6, site 72 (Ga2Zn)", "note": "Its own metals are GaZn3.", "r²SCAN": 0.88, "HSE06": 0.92, "DD-PBE0": 0.94, "HISS": 0.99, "HSE06, relaxed": 0.92}, {"member": "cell 6, site 91 (GaZn2)", "HSE06": 0.86, "DD-PBE0": 0.89, "HISS": 0.93, "HSE06, relaxed": 0.86}, {"member": "cell 7, site 113 (Zn5)", "note": "Its defect led to a lower form of the cell.", "r²SCAN": 0.6, "HSE06": 0.7, "DD-PBE0": 0.74, "HISS": 0.92, "HSE06, relaxed": 0.7}, {"member": "cell 7, site 124 (Zn4)", "r²SCAN": 0.56, "HSE06": 0.58, "DD-PBE0": 0.61}, {"member": "cell 7, site 131 (GaZn3)", "note": "Its own metals are Ga2Zn.", "r²SCAN": 0.45, "DD-PBE0": 0.52, "HSE06, relaxed": 0.5}, {"member": "cell 7, site 147 (Zn4)", "r²SCAN": 0.39}]}, {"quantity": "the barrier of the lowest hop found at charge 0 (the vacancy moves), in eV", "methods_and_checks": ["Plane-wave PAW DFT, in periodic amorphous cells of about 72 metal atoms that a learned potential quenched and r²SCAN relaxed. r²SCAN found the structures, and the hybrids are single points there. DD-PBE0 has 1/ε∞ of exact exchange, and HISS is a double range-separated hybrid. \"HSE06, relaxed\" is no single point, but has each structure converged again in HSE06. At each charge DFT relaxed starting structures about the site, and for a full shell that stayed there a learned potential proposed more. The lowest form at the site was taken, which needn't be the lowest in the cell. Where hops were searched, it then settled, step by step, into any lower minimum that it reaches with its electrons kept, either over less than 0.2 eV or, if that minimum is no hop away, by a way no higher than its lowest hop. Values are for the settled form unless they say otherwise. A vacancy lies at that O site of the perfect film which is left over when all O are matched to those by the least movement, so it can move while trapped electrons stay on some of the same metals. An ionised one often settles at another site, and its main level then includes that move. Annealing, which wasn't done, would let an ionised one find lower sites and the glass close up further about it, and so raise its levels. A hop moves an O or H by over 1.5 Å to another site, or changes what an H is bonded to. It keeps any trapped electrons at every minimum and saddle on its way, and in r²SCAN has a barrier back of at least 0.15 eV. Its barrier is r²SCAN's highest saddle over the start, with no zero-point energy or correction for images. Where it has several, those within 0.1 eV of that one were tested too, and some lower ones, as where its prefactor is large. Its rate adds the waiting time over any of them that lengthens the wait by a quarter or more in some method. An untested one may still be the slowest. A rate is along that one way, and counts no time in any minimum but the start. A hop's end may fall further. A single hop may be undone, so these aren't the activation energies of diffusion. A hop is a site's lowest of its sort in r²SCAN, even where the defect would sooner ionise. A site has no value where none of that sort was converged, and may have none where its search suggests a lower one, so those that have one needn't be typical. Nor has it one in a method in which the hop is shallow, with a filled level at its start or a counted saddle over the conduction edge or within 0.3 eV of it. Against the RPA at the same structures, 36 barriers of defects with H were on average 12% lower in r²SCAN, and 7 to 8% in HSE06 and DD-PBE0, while HISS's scattered by 12%. For 24 of bare vacancies, the root mean square difference was 5% in HSE06 and DD-PBE0, 10% in r²SCAN and 14% in HISS. Converged again in cells eight times as large, in r²SCAN at the lower cutoff, 61 barriers moved by 0.10 eV (root mean square; 12% of their mean), and most where the defect rearranges the film widely. Nine more had saddles whose filled level lay over r²SCAN's conduction edge or within 0.3 eV of it, and at least four of those ionised. Even with their electrons kept at the defect, the nine fell by 25% on average (17% in HSE06 at those structures), and two by over 75%. We found no measured barrier or rate that is known to be this defect's, so these values are unchecked. Models of films' anneals and transistors' drift that were built on like calculations have missed their tests against measurements."], "members": [{"member": "cell 1, site 107 (Zn4)", "note": "In r²SCAN it would probably ionise first.", "DD-PBE0": 1.77, "HISS": 1.97, "HSE06, relaxed": 1.65}, {"member": "cell 1, site 130 (GaZn3)", "note": "In r²SCAN it would probably ionise first.", "DD-PBE0": 2.08, "HISS": 2.52}, {"member": "cell 1, site 76 (Zn4)", "HSE06": 1.47, "DD-PBE0": 1.6, "HISS": 1.87, "HSE06, relaxed": 1.46}, {"member": "cell 1, site 86 (Ga2Zn)", "note": "In r²SCAN it would probably ionise first.", "HSE06": 1.74, "DD-PBE0": 1.81, "HISS": 2.06, "HSE06, relaxed": 1.74}, {"member": "cell 2, site 108 (Zn4)", "note": "In r²SCAN it would probably ionise first.", "r²SCAN": 1.5, "HSE06": 1.56, "DD-PBE0": 1.61, "HISS": 1.75, "HSE06, relaxed": 1.57}, {"member": "cell 2, site 142 (Zn4)", "r²SCAN": 0.51, "HISS": 0.59, "HSE06, relaxed": 0.5}, {"member": "cell 2, site 72 (GaZn2)", "r²SCAN": 1.48, "HSE06": 1.59, "DD-PBE0": 1.67, "HISS": 1.88, "HSE06, relaxed": 1.59}, {"member": "cell 3, site 119 (GaZn2)", "HSE06": 1.39, "DD-PBE0": 1.43, "HISS": 1.5, "HSE06, relaxed": 1.42}, {"member": "cell 3, site 84 (Ga2Zn)", "note": "In r²SCAN it would probably ionise first.", "DD-PBE0": 2.49, "HISS": 2.67}, {"member": "cell 4, site 130 (GaZn3)", "r²SCAN": 1.21, "HSE06": 1.3, "DD-PBE0": 1.36, "HISS": 1.53, "HSE06, relaxed": 1.3}, {"member": "cell 4, site 143 (Zn4)", "note": "In r²SCAN it would probably ionise first.", "HSE06": 2.26, "DD-PBE0": 2.43, "HISS": 2.76, "HSE06, relaxed": 2.26}, {"member": "cell 4, site 96 (Ga2Zn)", "r²SCAN": 1.2, "HSE06": 1.26, "DD-PBE0": 1.28, "HISS": 1.38, "HSE06, relaxed": 1.26}, {"member": "cell 5, site 116 (GaZn3)", "note": "In r²SCAN it would probably ionise first.", "HSE06": 1.64, "DD-PBE0": 1.68, "HISS": 1.73, "HSE06, relaxed": 1.66}, {"member": "cell 6, site 100 (GaZn3)", "note": "In r²SCAN it would probably ionise first.", "DD-PBE0": 3.16}, {"member": "cell 6, site 113 (GaZn3)", "note": "In r²SCAN it would probably ionise first.", "r²SCAN": 1.58, "HSE06": 1.66, "DD-PBE0": 1.69, "HISS": 1.76, "HSE06, relaxed": 1.66}, {"member": "cell 6, site 72 (Ga2Zn)", "note": "In r²SCAN it would probably ionise first.", "HSE06": 2.44, "DD-PBE0": 2.6, "HISS": 2.99, "HSE06, relaxed": 2.44}, {"member": "cell 6, site 91 (GaZn2)", "note": "In r²SCAN it would probably ionise first.", "DD-PBE0": 2.19, "HISS": 2.45}, {"member": "cell 7, site 124 (Zn4)", "note": "In r²SCAN it would probably ionise first.", "r²SCAN": 1.71, "HSE06": 1.77, "DD-PBE0": 1.81, "HISS": 2.02, "HSE06, relaxed": 1.78}, {"member": "cell 7, site 131 (GaZn3)", "HSE06": 1.07, "DD-PBE0": 1.2, "HISS": 1.39, "HSE06, relaxed": 1.08}]}]}